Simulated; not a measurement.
{"formula": "TmMn6Ge6", "space_group": "P6/mmm", "property": "Bader charges", "method": {"name": "r²SCAN, with Bader's analysis of the density", "program": "our DFT code", "known_error": "In our tests on ten compounds of lanthanides with 4f in the core, our DFT code's charge on the lanthanide was 0.03 to 0.08 e higher than VASP's, and no other element's differed by more."}, "notes": ["Sites are numbered by element in the order of the structure's list, and are given only where an element's atoms differ by 0.05 e or more.", "A Bader charge is not an oxidation state: in a salt it's usually smaller, and in an alloy it also counts how the atoms share the space.", "Our own script averages the atoms' charges, and gives any maximum of the density on a bond between two like atoms of a non-metal or metalloid to those atoms.", "Electrons between the atoms, as in an electride, count as an atom's unless the density has a maximum there.", "The remaining notes are on the crystal's structure and ground state.", "Tm is calculated as trivalent, with its 4f electrons held in the core, so their moment and levels are left out. Its PAW file is pslibrary's, regenerated with an added f projector that was set by agreement with VASP.", "r²SCAN can give a metal moments that are too large, or that the real one lacks, and can choose the wrong order."], "structure": {"cell": {"a": 5.162, "c": 8.12}, "sites": [["Tm", "1a", 0, 0, 0], ["Mn", "6i", 0.5, 0, 0.2509], ["Ge", "2c", "1/3", "2/3", 0], ["Ge", "2d", "1/3", "2/3", 0.5], ["Ge", "2e", 0, 0, 0.3433]], "relaxed_in": "r²SCAN", "starting_structure": "a measured one from the Crystallography Open Database"}, "values": {"mean_charges_e": {"Tm": 1.56, "Mn": 0.26, "Ge": -0.52}, "charges_of_unlike_sites_e": {"Ge1": -0.82, "Ge2": -0.29, "Ge3": -0.45}, "mean_basin_volumes_Å3": {"Tm": 14.1, "Mn": 11.7, "Ge": 17.2}}, "ground_state": {"method": "r²SCAN", "program": "our DFT code", "energy_above_hull_meV_per_atom": 11, "magnetic_order_without_4f_moments": "antiferromagnetic"}, "run_times": {"this_property": ["Our DFT code, r²SCAN single point with Bader charges (26 atoms, 300 k-points, spin-polarised): 41 s on 16 vCPUs (AMD EPYC)."]}}